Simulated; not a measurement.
{"formula": "Sc5AuZn4", "space_group": "P4/mmm", "property": "optical response and colour of a metal", "method": {"name": "r²SCAN", "program": "dft", "known_error": "In our tests on 21 metals, its reflectance near 633 nm missed the measured one by 4 percentage points in the median, but by 19 to 28 in copper, TiN and AuAl₂, and in an earlier test by 38 in VN."}, "notes": ["The spectrum is that of independent particles, without local fields or spin–orbit coupling. The free electrons' damping isn't calculated, but taken as 0.1 eV. The transitions between bands are smeared by 0.1 eV, and their lifetimes, which would smooth peaks and dips, are left out.", "A reflectance is a flat surface's at normal incidence, and the colour is that of its mirror reflection in daylight. They and ε are means over polarisations. The film is free-standing and has that mean ε, and the sunlight is AM1.5G. The sphere is far smaller than the wavelength, and a value for a range is a mean over photon energy.", "The lowest plasmon is taken as the first energy at which ε₁ rises through zero with an ε₂ under 2, or under 5 if that zero is sharp. The strongest peak of energy loss can lie far higher. Over 8 eV ε₁ often grazes zero, so the plasmon can be many eV wide, and another zero could have counted. Its energy hasn't been tested against measurement."], "values": {"unscreened_plasma_energy_of_free_electrons_eV": 4.08, "least_unscreened_plasma_energy_over_polarisations_eV": 3.47, "polarisation_of_plasmon_and_onset": "across c", "lowest_plasmon_eV": 13.04, "interband_onset_eV": null, "reflectance_percent": {"450 nm": 43, "550 nm": 47, "633 nm": 49, "650 nm": 49}, "permittivity_at_633_nm": {"ε1": 0.18, "ε2": 15}, "interband_ε2": {"0.5 eV": 35, "0.75 eV": 19, "1 eV": 12, "1.25 eV": 15, "1.5 eV": 20, "2 eV": 14, "3 eV": 11, "5 eV": 7.7}, "colour_CIELAB": {"L*": 74, "a*": 1, "b*": 4, "C*": 4}, "sunlight_absorbed_by_an_opaque_piece_percent": 48, "daylight_through_a_10_nm_film_percent": 32, "width_of_hyperbolic_range_eV": 0.0, "absorption_of_a_small_sphere_in_water_um2_per_um3": {"400 to 700 nm": 19, "700 to 1350 nm": 7.9}, "mean_interband_ε2_from_800_to_2500_nm": 18}, "structure": {"cell": {"a": 3.35, "c": 16.61}, "sites": [["Sc", "1a", 0, 0, 0], ["Sc", "2g", 0, 0, 0.1992], ["Sc", "2g", 0, 0, 0.398], ["Au", "1d", 0.5, 0.5, 0.5], ["Zn", "2h", 0.5, 0.5, 0.1002], ["Zn", "2h", 0.5, 0.5, 0.2962]], "relaxed_in": "r²SCAN", "starting_structure": "a calculated one from the Alexandria database"}, "ground_state": {"method": "r²SCAN", "program": "dft", "energy_above_hull_meV_per_atom": 3, "magnetic_order": "none"}, "notes_on_the_results": {"notes": ["The free electrons' plasma energy is 4.08 eV (4.3 across c and 3.5 along c). The plasmon is given for light polarised across c, where the crystal conducts best. That polarisation's ε₁ first rises through zero at 1.17 eV, but with an ε₂ of 13 that is too damped to count as a plasmon. The lowest zero that is sharp, or has little loss, is the plasmon at 13.04 eV.", "Up to 8 eV, the mean ε₂ of the transitions between bands has local peaks of 20 at 1.5 eV and 13 at 6.0 eV. For light polarised across c, the ε₂ of the transitions between bands is already over 1 at 0.3 eV, the lowest energy that is looked at, so no onset is given. A clear window, in which it stays under 1 just above the plasmon, is looked for only where the plasmon lies under 5 eV.", "The absorption of a small sphere of it in water has no strong, clear peak between 0.5 and 5 eV, but rises to 56 μm² per μm³ by 5 eV. The sphere's plasmon needs ε₁ near −3.5 and a small ε₂.", "From 2.04 eV to 2.35 eV, ε₁ is negative for one polarisation and positive for another, and that is the widest of several such stretches. But to count as hyperbolic it has to be larger in size than ε₂ in both, and no such range is 0.05 eV wide. Within that stretch it comes nearest at 2.24 eV, where ε is 0.67 + 13i across c and −0.26 + 13i along c."]}, "run_times": {"this_property": ["r²SCAN single point with independent-particle optics (10 atoms, 324 k-points, 162-point k-mesh for the optics, 144 bands, k·p interpolation between the k-points): 78 s on 4 vCPUs (AMD EPYC)."]}}